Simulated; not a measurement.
{"formula": "TiIr1.5Zn1.5", "space_group": "Pm-3m", "property": "random alloy", "of": {"alloy": "Ti(Ir1-xZnx)3", "x": 0.5}, "method": {"name": "r²SCAN on a special quasirandom cell of 64 atoms, at 0 K and without the entropy of mixing", "program": "The DFT code, and icet 4.0 for the arrangement", "known_error": "We have no test on such alloys, and in our tests on eight alloys of two metals, the mixing energy missed the measured or fitted one by 17 meV per atom on average, and by 48 in Cu–Au."}, "notes": ["Those differ slightly, which adds to the error of any difference between the runs, and can by itself fail a check.", "The distances are means over each shared site's 12 nearest atoms.", "The formation energy is relative to ω-Ti (lower in r²SCAN than its usual form), fcc Ir and hcp Zn.", "Our list of phases has no other structure of this formula, so none was compared."], "structure": {"cell": {"a": 3.855}, "sites": [["Ti", "1a", 0, 0, 0], [{"Ir": 0.5, "Zn": 0.5}, "3c", 0, 0.5, 0.5]], "relaxed_in": "r²SCAN", "starting_structure": "one between the relaxed TiIr3 and TiZn3, both begun in the structure of TiIr3, which is a measured one from the Crystallography Open Database"}, "values": {"mixing_energy_meV_per_atom": -32.0, "interaction_parameter_eV_per_shared_site": -0.171, "formation_energy_eV_per_atom": -0.535, "net_spin_moment_μB_per_atom": 0.0, "density_g_per_cm3": 12.59, "volume_Å3_per_atom": 14.32, "volume_above_vegards_law_percent": -0.7, "mean_nearest_neighbour_distances_Å": {"Ti–Ir": 2.69, "Ti–Zn": 2.78, "Ir–Ir": 2.77, "Ir–Zn": 2.7, "Zn–Zn": 2.73}}, "ground_state": {"method": "r²SCAN", "program": "dft", "energy_above_hull_meV_per_atom": 139}, "notes_on_the_results": {"notes": ["Among measured and predicted phases the hull is of TiIrZn (P-3m1), TiIr2Zn (Fm-3m) and Ir2Zn11 (I-43m), and lies 171 meV per atom below the end members in this structure, from which the mixing energy is taken.", "The mixing energy takes the end members on the cell's own k-points, and would be −32.6 meV per atom with them on their usual meshes. In our tests on small cells of metals, the k-points left errors of up to 4 meV per atom in the mixing energy.", "The cell's spins were started in the antiferromagnetic order that was found for TiZn3. No other start was tried, so a lower state may exist, and a real alloy's spins may be disordered. The mixing energy is taken from each end member's own lowest state, which for TiIr3 has no moments.", "The cell ended with next to no moment.", "The structure is the supercell's average, in TiIr3's symmetry, and the atoms lie up to 0.30 Å from its sites. A learned potential took the relaxation's first steps, and DFT finished it."]}, "run_times": {"this_property": ["r²SCAN single point, 24 runs: from 4 s (4 atoms, 9×9×9 k-mesh, light settings) to 14 s (8 atoms, 432 k-points, spin-polarised, light settings) on 4 vCPUs (AMD EPYC), summing to 2.6 min.", "r²SCAN single point (64 atoms, 5×5×5 k-mesh): 5.6 min on 16 vCPUs (Intel Xeon).", "r²SCAN relaxation, 7 runs (4 atoms): from 5 s (500 k-points, 6 steps) to 13 s (3,456 k-points, 4 steps) on 4 vCPUs (AMD EPYC), summing to 57 s.", "r²SCAN single point with band energies, 2 runs: 7 s (4 atoms, 686 k-points, bands at 140 k-points) and 14 s (8 atoms, 9×9×9 k-mesh, bands at 72 k-points, spin-polarised) on 4 vCPUs (AMD EPYC).", "r²SCAN single point with density of states (4 atoms, 2,916 k-points): 7 s on 4 vCPUs (AMD EPYC).", "r²SCAN+SOC single point with density of states (4 atoms, 2,916 k-points): 9 s on 16 vCPUs (AMD EPYC).", "The learned potential PET-MAD, first guess at the structure, which DFT may not use (4 atoms): 14 s on 4 vCPUs (AMD EPYC).", "The learned potential PET-OMat, relaxations of the shaken end members, with the choice of their supercell (64 atoms): 28 s on 4 vCPUs (AMD EPYC).", "icet and the learned potential PET-OMat, search for a special quasirandom structure, and its relaxation to start DFT from (64 atoms): 38 s on 4 vCPUs (AMD EPYC).", "r²SCAN relaxation, unconverged (64 atoms, 60 k-points, spin-polarised, 6 steps): 2.4 h on 16 vCPUs (AMD EPYC).", "r²SCAN relaxation, 2 runs (64 atoms, 60 k-points, spin-polarised, 5 steps): 1.7 h each on 16 vCPUs (AMD EPYC).", "Together these used 94 vCPU-hours.", "Of these, the runs added for a random alloy's supercell (methods run: r²SCAN, a learned potential) used 94 vCPU-hours.", "A calculation may also rest on runs that weren't added for it.", "Its runs, timed or not, include those on its pure end members."]}}